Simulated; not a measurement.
{"formula": "Ta3VGe2C2", "space_group": "P3m1", "property": "Bader charges", "method": {"name": "r²SCAN, with Bader's analysis of the density", "program": "our DFT code", "known_error": "In our tests on over 100 crystals, our DFT code's and VASP's mean charges of an element differed by 0.01 e in the median, and by about 0.3 e at most, in perchlorates, where our DFT code's match a calculation with all the electrons."}, "notes": ["Sites are numbered by element in the order of the structure's list, and are given only where an element's atoms differ by 0.05 e or more.", "A Bader charge is not an oxidation state: in a salt it's usually smaller, and in an alloy it also counts how the atoms share the space.", "Our own script averages the atoms' charges, and gives any maximum of the density on a bond between two like atoms of a non-metal or metalloid to those atoms.", "Electrons between the atoms, as in an electride, count as an atom's unless the density has a maximum there.", "The values leave out spin–orbit coupling."], "values": {"mean_charges_e": {"Ta": 1.49, "V": 1.27, "Ge": -0.92, "C": -1.95}, "charges_of_unlike_sites_e": {"Ge1": -0.88, "Ge2": -0.96, "C1": -2.0, "C2": -1.9}, "mean_basin_volumes_Å3": {"Ta": 12.8, "V": 9.2, "Ge": 19.1, "C": 11.4}}, "structure": {"cell": {"a": 3.198, "c": 12.259}, "sites": [["Ta", "1a", 0, 0, 0], ["Ta", "1a", 0, 0, 0.3223], ["Ta", "1b", "1/3", "2/3", 0.5141], ["V", "1b", "1/3", "2/3", 0.8233], ["Ge", "1a", 0, 0, 0.6765], ["Ge", "1b", "1/3", "2/3", 0.1617], ["C", "1c", "2/3", "1/3", 0.4181], ["C", "1c", "2/3", "1/3", 0.9044]], "relaxed_in": "r²SCAN", "starting_structure": "a calculated one from the Open Quantum Materials Database"}, "ground_state": {"method": "r²SCAN", "program": "our DFT code", "energy_above_hull_meV_per_atom": 21, "magnetic_order": "none"}, "run_times": {"this_property": ["Our DFT code, r²SCAN single point with Bader charges (8 atoms, 972 k-points): 29 s on 4 vCPUs (AMD EPYC)."]}}